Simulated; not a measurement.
{"formula": "SrCaB5O9Cl·H2O", "space_group": "P1", "property": "elastic stiffness", "method": {"name": "r²SCAN, from the stresses under strains of about 1% with the atoms relaxed, at 0 K", "program": "dft", "known_error": "In our tests of r²SCAN on semiconductors and insulators without moments, the bulk modulus was typically 6% from the measured one (167 crystals), and the shear modulus 4%, mostly too high (57)."}, "notes": ["The constants are the independent ones, in Voigt's notation, with x along a and y in the plane of a and b.", "The first three moduli are a polycrystal's, as Hill's means of Reuss's and Voigt's bounds, and they give the sound speeds and the Debye temperature. The hydrostatic bulk modulus is a single crystal's, in the limit of zero pressure. The minimum conductivity is Cahill's estimate of what vibrations alone would carry in the same solid fully disordered, at high temperature, and isn't the crystal's.", "An elastically stable crystal can still have unstable vibrations.", "The remaining notes are on the crystal's structure and ground state.", "The gap in r²SCAN is typically 20 to 30% too narrow, by our tests."], "values": {"bulk_modulus_GPa": 85.2, "shear_modulus_GPa": 51.2, "young_modulus_GPa": 128, "poisson_ratio": 0.25, "elastically_stable": true, "elastic_constants_GPa": {"C11": 201, "C12": 58.2, "C13": 47.1, "C22": 154, "C23": 41.7, "C33": 146, "C44": 29.4, "C55": 63.3, "C66": 62.4, "C14": 1.7, "C15": -5.0, "C16": -9.7, "C24": 11.0, "C25": -6.9, "C26": -12.9, "C34": 6.0, "C35": -12.1, "C36": 1.9, "C45": -2.4, "C46": 5.2, "C56": -7.7}, "density_g_per_cm3": 3.02, "hydrostatic_bulk_modulus_GPa": 82.2, "bulk_modulus_bounds_GPa": [82.2, 88.3], "shear_modulus_bounds_GPa": [47.8, 54.6], "universal_anisotropy_index": 0.78, "bulk_over_shear_modulus": 1.66, "young_moduli_along_x_y_z_GPa": [170, 125, 127], "linear_compressibilities_along_x_y_z_per_TPa": [2.65, 4.59, 4.93], "longitudinal_sound_speed_km_per_s": 7.13, "transverse_sound_speed_km_per_s": 4.12, "mean_sound_speed_km_per_s": 4.57, "debye_temperature_K": 623, "minimum_lattice_thermal_conductivity_W_per_m_K": 1.8}, "structure": {"cell": {"a": 6.384, "b": 6.463, "c": 6.602, "alpha": 76.87, "beta": 61.28, "gamma": 60.75}, "sites": [["Sr", "1a", -0.0085, 0.0192, -0.0017], ["Ca", "1a", 0.6705, 0.5347, 0.4598], ["H", "1a", 0.1168, 0.4171, 1.0094], ["H", "1a", 0.8805, 0.5882, -0.0495], ["B", "1a", 0.1889, 0.4231, 0.4506], ["B", "1a", 0.3235, 0.0135, 0.3416], ["B", "1a", 0.5355, 0.9667, 0.89], ["B", "1a", 0.569, 0.0933, 0.4929], ["B", "1a", 0.9751, 0.8628, 0.5511], ["O", "1a", 0.1272, 0.2626, 0.4169], ["O", "1a", 0.2232, 0.853, 0.5085], ["O", "1a", 0.3546, 0.9812, 0.1133], ["O", "1a", 0.4194, 0.3521, 0.4667], ["O", "1a", 0.4331, 0.0264, 0.7319], ["O", "1a", 0.5803, 0.9601, 0.3308], ["O", "1a", 0.8051, 0.8834, 0.8151], ["O", "1a", 0.829, 0.062, 0.4409], ["O", "1a", 0.9358, 0.4496, 0.0447], ["O", "1a", 0.9959, 0.6497, 0.4811], ["Cl", "1a", 0.4663, 0.4813, 0.9254]], "relaxed_in": "r²SCAN", "starting_structure": "a measured one from the Crystallography Open Database"}, "ground_state": {"method": "r²SCAN", "program": "dft", "energy_above_hull_meV_per_atom": 0, "magnetic_order": "none"}, "run_times": {"this_property": ["r²SCAN relaxation in a fixed cell for the elastic constants, 4 runs (20 atoms, 120 k-points): from 73 s (7 steps) to 1.7 min (6 steps) on 4 vCPUs, summing to 5.9 min.", "r²SCAN relaxation in a fixed cell for the elastic constants, 8 runs (20 atoms, 120 k-points): from 24 s (6 steps) to 87 s (7 steps) on 16 vCPUs (AMD EPYC), summing to 5.3 min.", "r²SCAN relaxation in a fixed cell for the elastic constants (20 atoms, 120 k-points, 7 steps): 5 s on one H100 GPU.", "Together these used 1.8 vCPU-hours and 5 s of an H100."]}}